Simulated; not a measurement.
{"formula": "MoRh5Zn4", "space_group": "P4/mmm", "property": "Bader charges", "method": {"name": "r²SCAN, with Bader's analysis of the density", "program": "our DFT code", "known_error": "In our tests on over 100 crystals, our DFT code's and VASP's mean charges of an element differed by 0.01 e in the median, and by about 0.3 e at most, in perchlorates, where our DFT code's match a calculation with all the electrons."}, "notes": ["Sites are numbered by element in the order of the structure's list, and are given only where an element's atoms differ by 0.05 e or more.", "A Bader charge is not an oxidation state: in a salt it's usually smaller, and in an alloy it also counts how the atoms share the space.", "Our own script averages the atoms' charges, and gives any maximum of the density on a bond between two like atoms of a non-metal or metalloid to those atoms.", "Electrons between the atoms, as in an electride, count as an atom's unless the density has a maximum there."], "values": {"mean_charges_e": {"Mo": 0.82, "Rh": -0.52, "Zn": 0.45}, "charges_of_unlike_sites_e": {"Rh1": -0.47, "Rh2": -0.59, "Rh3": -0.48}, "mean_basin_volumes_Å3": {"Mo": 13.5, "Rh": 16.0, "Zn": 10.4}}, "structure": {"cell": {"a": 2.918, "c": 15.893}, "sites": [["Mo", "1a", 0, 0, 0], ["Rh", "1d", 0.5, 0.5, 0.5], ["Rh", "2h", 0.5, 0.5, 0.1093], ["Rh", "2h", 0.5, 0.5, 0.306], ["Zn", "2g", 0, 0, 0.2105], ["Zn", "2g", 0, 0, 0.4031]], "relaxed_in": "r²SCAN", "starting_structure": "a calculated one from the Alexandria database"}, "ground_state": {"method": "r²SCAN", "program": "our DFT code", "energy_above_hull_meV_per_atom": 37, "magnetic_order": "none"}, "run_times": {"this_property": ["Our DFT code, r²SCAN single point with Bader charges (10 atoms, 676 k-points): 28 s on 4 vCPUs (AMD EPYC)."]}}